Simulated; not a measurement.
{"formula": "SmTl", "space_group": "Pm-3m", "property": "relaxed structure and formation energy", "method": {"name": "r²SCAN", "program": "our DFT code", "known_error": "On compounds of trivalent lanthanides with 4f in the core in our tests, it missed measured volumes by 1.5% and five formation enthalpies by 0.1 eV per atom on average. Its competing phases and elements may have used one too. Put on one zero, their energies agreed within 0.13 meV per atom in nine of ten, but about one magnetic run in fifty ended in another state."}, "notes": ["A learned potential took the relaxation's first steps, and DFT finished it. No distortion of lower symmetry was looked for, except any that an order of spins or orbitals brings, so the crystal may be unstable against one.", "The values with spin–orbit coupling rest on a further run, with no atom moved. All the others leave it out. In our tests on six compounds, our DFT code and VASP differed by 0.01 eV per atom on average in the coupling's effect on the formation energy. The coupling's change in the states at the Fermi level is from a coarse mesh of k-points, which in our tests left it up to 0.06 per eV per atom off.", "The hull is built from a list of measured and predicted phases of these elements, in the same method. Most of those were relaxed by a learned potential and then loosely by DFT, which in a few left the potential's cell as it was.", "The states at the Fermi level are averaged over about 0.1 eV.", "Sm is calculated as trivalent, with its 4f electrons held in the core, so their moment and levels are left out. Its PAW file is pslibrary's, regenerated with an added f projector that was set by agreement with VASP.", "Its values with spin–orbit coupling are our DFT code's without it, plus the changes that VASP finds in r²SCAN, since our DFT code can't add it with our PAW files that hold 4f electrons in the core."], "structure": {"cell": {"a": 3.835}, "sites": [["Sm", "1a", 0, 0, 0], ["Tl", "1b", 0.5, 0.5, 0.5]], "relaxed_in": "r²SCAN", "before_relaxation": {"source": "a measured one from the Crystallography Open Database", "space_group": "Pm-3m", "cell": {"a": 3.83}, "sites": [["Sm", "1a", 0, 0, 0], ["Tl", "1b", 0.5, 0.5, 0.5]]}}, "values": {"formation_energy_eV_per_atom": -0.494, "energy_above_hull_meV_per_atom": 0, "band_gap_eV": 0.0, "states_at_fermi_level_per_eV_per_atom": 0.61, "unenhanced_sommerfeld_coefficient_mJ_per_K2_per_mol_of_atoms": 1.45, "density_g_per_cm3": 10.44, "volume_Å3_per_atom": 28.2, "magnetic_order_without_4f_moments": "none", "formation_energy_with_spin_orbit_eV_per_atom": -0.535, "band_gap_with_spin_orbit_eV": 0.0, "states_at_fermi_level_with_spin_orbit_per_eV_per_atom": 0.61, "dimensions_of_bonding": 3, "is_polar": false, "nearest_neighbours_Å": {"Sm–Tl": 3.32}, "neighbours": {"Sm": "8 Tl at 3.32 Å and 6 Sm at 3.84 Å", "Tl": "8 Sm at 3.32 Å [cube]"}, "shortest_distances_of_other_pairs_Å": {"Tl–Tl": 3.84}, "lowest_mixture_of_other_formulas": [{"formula": "Sm3Tl4", "space_group": "R-3", "share_of_atoms": 0.583, "formation_energy_eV_per_atom": -0.479, "structure_is_from": "Alexandria"}, {"formula": "Sm3Tl2", "space_group": "I4/mcm", "share_of_atoms": 0.417, "formation_energy_eV_per_atom": -0.486, "structure_is_by_analogy": true}], "energy_above_that_mixture_meV_per_atom": -12}, "measured": ["Measured at an unlisted temperature: a = 3.830 Å (Delfino et al., Zeitschrift für anorganische und allgemeine Chemie 503, 184, 1983; COD 1527289). The relaxed volume is 0.4% larger.", "Measured: volume 28.09 Å³/atom (diffraction)."], "notes_on_the_results": {"notes": ["The formation energy is relative to rhombohedral Sm (with weak antiferromagnetic 5d moments in r²SCAN; another order or stacking of that metal may lie slightly lower) and hcp Tl.", "Another structure of this formula, one built by analogy with a form of SmGa, in space group Cmcm, lies 4 meV per atom below the crystal, which counts as a tie, and its volume is about 6% larger.", "The relaxed crystal is itself among the listed phases, one from the Materials Project, and the Materials Project or the COD lists a sample in its space group.", "Formation energies here have false steps from one lanthanide to the next. The energy above the hull mostly cancels these steps. These calculations overstate the lanthanides' contraction. In our r²SCAN tests against measured cells, insulators' volumes were typically 2% too large with Pr or Nd and 1 to 2% too small with Dy to Tm, against 0.5% too large with Y, La or Lu.", "No lower state came from starting with parallel or opposed spins. The first, coarse run had moments, which died in the relaxation.", "In r²SCAN the crystal came out without moments, but a metal with much Sm can have a lower state with weak 5d moments, as the element has. Its formation energy, and any height above the hull, would then be slightly too high."]}, "run_times": {"relaxation_and_ground_state": ["Our DFT code, r²SCAN single point, 9 runs: from 5 s (2 atoms, 1,024 k-points, light settings) to 11 s (4 atoms, 512 k-points, spin-polarised, light settings) on 4 vCPUs (AMD EPYC), summing to 71 s.", "Our DFT code, r²SCAN relaxation, 3 runs (2 atoms): from 13 s (3,456 k-points, 5 steps) to 15 s (1,458 k-points, spin-polarised, 4 steps) on 4 vCPUs (AMD EPYC), summing to 42 s.", "Our DFT code, r²SCAN single point with band energies (2 atoms, 864 k-points, bands at 140 k-points): 7 s on 4 vCPUs (AMD EPYC)."]}}